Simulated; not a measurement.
{"formula": "Ba2Sc2O5", "space_group": "Pnma", "property": "band gap under pressure", "method": {"name": "r²SCAN, from cells of slightly less and more volume with the shape and atoms relaxed, at 0 K", "program": "dft", "known_error": "In our tests of r²SCAN on nine mostly stiff crystals without moments, the gap's dE/d ln V was on average 1.0 eV from the measured one and its dE/dP 7 meV per GPa, though a soft crystal's error per GPa can be many times that."}, "notes": ["The remaining notes are on the crystal's structure and ground state.", "The gap in r²SCAN is typically 20 to 30% too narrow, by our tests."], "caution": "The crystal's structure or ground state is in some doubt; see the notes after the results.", "values": {"gap_slope_with_pressure_meV_per_GPa": -9.3, "gap_slope_with_log_volume_eV": 1.0, "least_direct_gap_slope_with_log_volume_eV": 1.0, "hydrostatic_bulk_modulus_GPa": 108}, "structure": {"cell": {"a": 5.934, "b": 16.324, "c": 6.063}, "sites": [["Ba", "8d", 0.0025, 0.109, 0.4863], ["Sc", "4a", 0, 0, 0], ["Sc", "4c", 0.0307, 0.25, 0.9324], ["O", "4c", 0.3506, 0.25, 0.8426], ["O", "8d", 0.0094, 0.6372, 0.9509], ["O", "8d", 0.2481, 0.0076, 0.7478]], "relaxed_in": "r²SCAN", "starting_structure": "a calculated one from the Alexandria database"}, "ground_state": {"method": "r²SCAN", "program": "dft", "energy_above_hull_meV_per_atom": 33, "band_gap_eV": 3.17, "magnetic_order": "none"}, "notes_on_the_results": {"notes": ["With 2% less and more volume (steps of 0.02 in ln V), and the shape and atoms relaxed, the pressure changes by +2.25 and −2.06 GPa, which is a bulk modulus of 108 GPa. Each 1% of volume changes a by 0.35%, b by 0.31% and c by 0.34%.", "The r²SCAN gap changes by −23 meV when squeezed and by +17 meV when stretched, so dE/d ln V is 1.00 eV and dE/dP is −9.3 meV per GPa.", "The gap stays direct, so the least direct gap has nearly the same slope.", "The remaining notes are on the crystal's structure and ground state.", "Another structure of this formula, one from the Materials Project in space group Pbam, lies 15 meV per atom below the crystal."]}, "run_times": {"this_property": ["r²SCAN relaxation in a fixed cell, 6 runs (36 atoms, 72 k-points): from 23 s (1 step) to 47 s (5 steps) on 16 vCPUs (AMD EPYC), summing to 3.8 min.", "r²SCAN single point with band energies, 3 runs (36 atoms, 18 k-points, bands at 26 k-points): 19 to 21 s each on 16 vCPUs (AMD EPYC), summing to 59 s.", "Together these used 76 vCPU-minutes."]}}